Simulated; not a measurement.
{"formula": "HfSe2", "space_group": "P-3m1", "property": "lattice thermal conductivity", "of": {"temperature_K": 600}, "method": {"name": "the phonons' Boltzmann equation with three-phonon, four-phonon and isotope scattering, and wave-like tunnelling between branches, on forces from r²SCAN+rVV10", "program": "The DFT code, phono3py 4.13 and FourPhonon 1.3, with our own scripts for the force constants", "known_error": "In our test of r²SCAN+rVV10 near 300 K on 14 crystals of layers or chains, and none of molecules, it was typically a factor of 1.4 from the measured value, and mostly too high."}, "notes": ["The conductivity is a mean over directions, for the perfect lattice as it is at 0 K, whether or not that survives to this temperature.", "The force constants were fitted to the forces in 96 randomly displaced supercells, with Born charges found by perturbation theory with r²SCAN.", "Across weak bonds the value is the least sure: in three layered crystals, other random supercells moved it by 11 to 24%, and the ratio of the best direction to the worst by up to 37%.", "The strongest bonds set the cubic forces' share, which says little of a loosely held atom.", "The carriers' medians are weighted by the heat that each mode carries, and that of the free path needn't be the product of the other two. These medians follow whichever modes still carry the heat, so more scattering can raise them.", "The carriers' speed along a direction is only its part that way, and the figures that name no direction are of the mean.", "Branches are counted from the lowest at each wavevector.", "The phonons' mesh has 5,733 wavevectors, and a listed mode's share of the heat is that of all its equivalent wavevectors together. The modes nearest Γ also stand for the longer waves that the mesh misses, so their shares, and those of the lowest frequencies, depend on the mesh.", "Tunnelling between branches is in the conductivity, and is left out of the shares of the heat and of the medians. Tunnelling isn't calculated again for any figure in grains, with one isotope or without four-phonon scattering.", "The grains' walls are taken to scatter every phonon.", "Wavevectors q are in the reciprocal axes of the conventional cell.", "The values leave out spin–orbit coupling.", "The remaining notes are on the crystal's structure and ground state.", "With spin–orbit coupling a gap in r²SCAN+rVV10 is usually too narrow, so it needn't be nearer the real one than the gap without."], "caution": "Some of these results are doubtful; see the notes after them.", "structure": {"cell": {"a": 3.752, "c": 6.207}, "sites": [["Hf", "1a", 0, 0, 0], ["Se", "2d", "1/3", "2/3", 0.2511]], "relaxed_in": "r²SCAN+rVV10", "starting_structure": "a calculated one from the Materials Project"}, "values": {"conductivity_W_per_m_K": 4.0, "conductivity_by_axis_W_per_m_K": {"a": 5.4, "b": 5.4, "c": 1.1}, "isotopically_pure_conductivity_W_per_m_K": 4.0, "conductivity_in_100_nm_grains_W_per_m_K": 2.6, "lattice_thermal_diffusivity_mm2_per_s": 2.4, "isochoric_heat_capacity_MJ_per_m3_K": 1.62, "heat_carriers": {"median_free_path_nm": 32, "median_speed_km_per_s": 2.5, "median_lifetime_ps": 11, "percent_of_heat_capacity_that_carries_half_the_heat": 1.6}, "heat_carriers_along_the_best_direction": {"median_speed_km_per_s": 2.0, "median_lifetime_ps": 9.9, "percent_of_heat_capacity_that_carries_half_the_heat": 0.95}, "heat_carriers_along_the_worst_direction": {"median_speed_km_per_s": 1.3, "median_lifetime_ps": 41, "percent_of_heat_capacity_that_carries_half_the_heat": 0.16}, "frequency_below_which_heat_is_carried_cm-1": {"50%": 38, "90%": 99}, "percent_of_heat_by_frequency_cm-1": {"0 to 20": 14, "20 to 40": 38, "40 to 60": 14, "60 to 80": 14, "80 to 100": 11, "100 to 120": 3, "120 to 140": 1, "140 to 160": 1, "over 160": 4}, "percent_of_heat_by_branch": {"1": 17, "2": 25, "3": 51, "4": 2, "5": 1, "6": 0, "7 to 9": 4}, "modes_that_carry_the_most_heat": [{"branch": 3, "at": "q = (1/21, 0, 0)", "equivalent_wavevectors": 6, "frequency_cm-1": 20, "speed_km_per_s": 4.1, "lifetime_ps": 110, "percent_of_heat": 5.3}, {"branch": 3, "at": "q = (1/21, 0, 1/13)", "equivalent_wavevectors": 6, "frequency_cm-1": 20, "speed_km_per_s": 3.9, "lifetime_ps": 130, "percent_of_heat": 4.8}, {"branch": 3, "at": "q = (0, 1/21, 1/13)", "equivalent_wavevectors": 6, "frequency_cm-1": 21, "speed_km_per_s": 3.9, "lifetime_ps": 67, "percent_of_heat": 2.5}, {"branch": 2, "at": "q = (1/21, 0, 0)", "equivalent_wavevectors": 6, "frequency_cm-1": 13, "speed_km_per_s": 2.5, "lifetime_ps": 130, "percent_of_heat": 2.5}, {"branch": 2, "at": "q = (0, 1/21, 1/13)", "equivalent_wavevectors": 6, "frequency_cm-1": 13, "speed_km_per_s": 2.4, "lifetime_ps": 150, "percent_of_heat": 2.1}, {"branch": 3, "at": "q = (1/21, 0, 2/13)", "equivalent_wavevectors": 6, "frequency_cm-1": 22, "speed_km_per_s": 3.1, "lifetime_ps": 74, "percent_of_heat": 1.4}, {"branch": 3, "at": "q = (1/21, 1/21, 1/13)", "equivalent_wavevectors": 12, "frequency_cm-1": 35, "speed_km_per_s": 3.8, "lifetime_ps": 22, "percent_of_heat": 1.3}, {"branch": 3, "at": "q = (0, 0, 1/13)", "equivalent_wavevectors": 2, "frequency_cm-1": 9, "speed_km_per_s": 2.2, "lifetime_ps": 240, "percent_of_heat": 1.0}], "heat_capacity_weighted_anharmonic_linewidth_percent_of_frequency": 5.9, "cubic_forces_at_classical_thermal_displacements_percent_of_harmonic": 25, "four_phonon_percent_of_heat_carrying_phonons_scattering": 11, "tunnelling_percent_of_conductivity": 2}, "ground_state": {"method": "r²SCAN+rVV10", "program": "dft", "energy_above_hull_meV_per_atom": 0, "magnetic_order": "none"}, "notes_on_the_results": {"notes": ["The conductivity would be 14% higher without four-phonon scattering, and 7% lower in the relaxation-time approximation.", "Our own correction for the longest sound waves, which phono3py's mesh samples poorly, gives 8% of the conductivity.", "At 600 K its phonons are strongly damped. Heat then also shifts their frequencies, which is left out, and can change the value by a third or more.", "A separate calculation of its harmonic spectrum, by frozen waves, found no imaginary mode at its own wavevectors.", "The remaining notes are on the crystal's structure and ground state.", "At its size, the gap in r²SCAN+rVV10 is typically 20 to 40% too narrow, by our tests, and can be under half the real one."]}, "run_times": {"this_property": ["Drawing of randomly displaced supercells: 1 s on 4 vCPUs (AMD EPYC).", "r²SCAN+rVV10 single point, 52 runs: from 20 s (30 atoms, 2×2×2 k-mesh) to 96 s (30 atoms, 3×3×3 k-mesh) on 16 vCPUs, summing to 36 min.", "r²SCAN+rVV10 single point, 48 runs: from 28 s (18 atoms, 18 k-points) to 1.9 min (24 atoms, 12 k-points) on 4 vCPUs, summing to 43 min.", "r²SCAN DFPT permittivity and Born charges with their ground state (3 atoms, 243 k-points, 864-point k-mesh for the field's response in a reduced basis): 4.0 min on 4 vCPUs (Intel Xeon).", "phono3py and FourPhonon, phonon Boltzmann transport with three-phonon scattering and randomly sampled four-phonon processes, after a fit of force constants to given forces (3 atoms, 5,733 three-phonon q-points): 5.2 min on 16 vCPUs (AMD EPYC).", "Together these used 14 vCPU-hours."]}}